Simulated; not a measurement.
{"formula": "CaCu2Al9", "space_group": "I4_1/amd", "property": "Bader charges", "method": {"name": "r²SCAN, with Bader's analysis of the density", "program": "our DFT code", "known_error": "In our tests on over 100 crystals, our DFT code's and VASP's mean charges of an element differed by 0.01 e in the median, and by about 0.3 e at most, in perchlorates, where our DFT code's match a calculation with all the electrons."}, "notes": ["Sites are numbered by element in the order of the structure's list, and are given only where an element's atoms differ by 0.05 e or more.", "A Bader charge is not an oxidation state: in a salt it's usually smaller, and in an alloy it also counts how the atoms share the space.", "Our own script averages the atoms' charges, and gives any maximum of the density on a bond between two like atoms of a non-metal or metalloid to those atoms.", "Electrons between the atoms, as in an electride, count as an atom's unless the density has a maximum there."], "structure": {"origin_choice": 2, "cell": {"a": 10.66, "c": 7.057}, "sites": [["Ca", "4a", 0, 0.75, 0.125], ["Cu", "8d", 0, 0, 0.5], ["Al", "4b", 0, 0.25, 0.375], ["Al", "32i", 0.1231, 0.0498, 0.1841]], "relaxed_in": "r²SCAN", "starting_structure": "a calculated one from the Alexandria database"}, "values": {"mean_charges_e": {"Ca": 1.36, "Cu": -1.82, "Al": 0.25}, "charges_of_unlike_sites_e": {"Al1": 0.41, "Al2": 0.23}, "mean_basin_volumes_Å3": {"Ca": 14.5, "Cu": 21.1, "Al": 16.0}}, "ground_state": {"method": "r²SCAN", "program": "our DFT code", "energy_above_hull_meV_per_atom": 67, "magnetic_order": "none"}, "run_times": {"this_property": ["Our DFT code, r²SCAN single point with Bader charges (24 atoms, 256 k-points): 26 s on 16 vCPUs (Intel Xeon)."]}}